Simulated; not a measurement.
{"material": "amorphous Fe₇₄P₁₈B₈", "nominal_atomic_percent": {"B": 8.0, "Fe": 74.0, "P": 18.0}, "how_its_cells_were_made": "The learned potential PET-OMat-S 1.0 cooled 4 melts of about 100 atoms (starting temperature 2400 to 2500 K) at 65 to 68 K/ps, with its pressure corrected to DFT's, to 45% of their starting temperature, and then to 300 K in a few ps. VASP, in r²SCAN at one k-point, with collinear spin from a ferromagnetic start, then relaxed each glass's atoms and volume at 0 K. So fast a quench leaves more disorder than a real glass has, and the composition may really crystallise or unmix.", "cell": "Number 2 of 4. One cell's values scatter about the glass's.", "atoms_in_the_cell": {"B": 8, "Fe": 74, "P": 18}, "structure": {"method": "A learned potential's quench, relaxed in r²SCAN by VASP.", "cubic_cell_side_angstrom": 10.416, "positions_angstrom": {"B": [[4.0, 8.14, 8.05], [9.94, 3.61, 10.12], [1.97, 1.51, 1.08], [2.4, 3.95, 1.78], [1.64, 2.93, 6.35], [8.2, 4.55, 4.69], [2.88, 2.93, 3.2], [6.91, 2.09, 3.17]], "Fe": [[0.97, 7.81, 10.14], [9.54, 8.63, 1.13], [0.7, 0.44, 2.54], [9.46, 5.8, 3.74], [1.61, 4.58, 3.66], [0.59, 3.61, 8.08], [5.43, 1.6, 10.12], [5.6, 0.85, 1.98], [8.73, 0.73, 3.15], [2.04, 7.27, 7.88], [3.59, 10.35, 0.63], [2.03, 8.84, 1.63], [10.19, 2.23, 1.17], [9.91, 9.49, 8.84], [0.1, 5.58, 9.78], [0.98, 0.1, 0.08], [7.01, 5.64, 2.65], [2.14, 9.24, 4.27], [8.05, 2.2, 5.13], [1.94, 5.06, 6.56], [8.53, 9.81, 5.33], [7.13, 1.91, 8.29], [6.78, 7.61, 1.02], [4.11, 4.33, 10.34], [3.88, 7.85, 10.36], [3.25, 3.46, 7.81], [10.4, 1.26, 6.63], [4.23, 0.11, 5.14], [2.47, 9.43, 8.97], [2.76, 1.18, 6.85], [6.54, 0.32, 4.19], [6.21, 5.67, 10.14], [4.15, 4.62, 2.85], [5.62, 7.76, 6.72], [6.09, 7.94, 9.02], [4.72, 2.12, 3.73], [3.43, 7.43, 5.88], [0.44, 8.75, 6.3], [3.72, 2.44, 1.37], [1.76, 1.84, 4.62], [7.28, 6.36, 5.35], [6.0, 3.46, 1.81], [8.38, 4.44, 0.85], [1.05, 6.72, 4.94], [1.65, 3.37, 10.34], [8.36, 4.37, 8.8], [8.17, 8.21, 7.34], [6.22, 4.01, 4.26], [2.99, 7.14, 3.08], [0.69, 6.88, 2.23], [10.28, 3.79, 5.39], [9.35, 5.72, 6.86], [3.45, 3.42, 5.23], [5.56, 2.43, 5.97], [10.27, 8.66, 3.54], [5.26, 6.7, 4.05], [9.54, 1.74, 9.17], [0.26, 4.53, 1.64], [7.43, 9.82, 1.75], [7.35, 4.14, 6.51], [8.43, 6.96, 9.58], [4.67, 9.01, 2.72], [7.59, 9.89, 9.56], [7.77, 8.13, 3.41], [4.34, 6.07, 8.32], [8.48, 3.41, 3.03], [2.45, 5.89, 0.92], [5.02, 5.17, 6.15], [3.01, 0.65, 2.85], [6.38, 10.26, 6.75], [3.07, 1.64, 9.46], [4.85, 9.97, 8.69], [7.68, 1.89, 0.99], [5.62, 3.93, 8.22]], "P": [[6.81, 6.03, 7.78], [4.84, 6.4, 1.63], [0.18, 2.78, 3.28], [2.27, 5.22, 8.99], [9.21, 7.53, 5.22], [8.92, 6.51, 1.53], [1.15, 0.97, 8.45], [9.24, 0.33, 0.63], [5.64, 9.52, 0.39], [3.24, 5.62, 4.73], [8.51, 0.21, 7.47], [2.66, 9.33, 6.62], [6.7, 3.46, 10.08], [9.03, 2.9, 7.18], [5.96, 8.71, 4.79], [10.24, 7.35, 8.2], [0.19, 0.17, 4.74], [4.82, 1.64, 7.87]]}}, "density": {"method": "The volume that VASP's r²SCAN gave after the learned potential's quench.", "known_error": "Against 31 measured amorphous metals it was 3% high on average, and its root-mean-square error in a change was 9%.", "g_per_cm3": 7.02}}